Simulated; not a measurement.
{"formula": "C20H14Co", "space_group": "P-1", "property": "effective masses", "method": {"name": "r²SCAN+rVV10 without spin–orbit coupling or phonons, as the bare bands' conductivity masses, averaged over each edge's carriers at 300 K", "program": "The DFT code and BoltzTraP2 26.3.1"}, "notes": ["A carrier's mass is the harmonic mean over directions.", "The distance to the next band is the least at one k-point, among the states within 0.1 eV of the edge.", "The moments are held in their order, which a real crystal may have lost at 300 K. Another order, even of nearly the same energy, can halve or double a heavy mass.", "Values are capped at 50 mₑ. A heavier mass is only rough, and the interpolation's noise can make it far too light.", "The remaining notes are on the crystal's structure and ground state.", "Without a U, the gap in r²SCAN+rVV10 of a compound with moments on an open d shell can be several times too narrow.", "r²SCAN+rVV10 can choose the wrong magnetic order, or give one to a crystal that really has none."], "caution": "Some of these results are doubtful; see the notes after them.", "structure": {"cell": {"a": 7.649, "b": 9.5, "c": 9.763, "alpha": 74.69, "beta": 74.93, "gamma": 71.76}, "sites": [["Co", "2i", 0.0611, 0.3149, 0.2461], ["C", "2i", 0.0259, 0.7819, 0.3809], ["C", "2i", 0.062, 0.8157, 0.2249], ["C", "2i", 0.0888, 0.1239, 0.85], ["C", "2i", 0.1412, 0.4958, 0.8299], ["C", "2i", 0.1492, 0.5065, 0.6818], ["C", "2i", 0.1663, 0.1808, 0.5453], ["C", "2i", 0.1732, 0.654, 0.6071], ["C", "2i", 0.1775, 0.6301, 0.8465], ["C", "2i", 0.1848, 0.7112, 0.4499], ["C", "2i", 0.2058, 0.7242, 0.7091], ["C", "2i", 0.2288, 0.2057, 0.3864], ["C", "2i", 0.2423, 0.1047, 0.2939], ["C", "2i", 0.2484, 0.7876, 0.1456], ["C", "2i", 0.2705, 0.0921, 0.7763], ["C", "2i", 0.3078, 0.1195, 0.6246], ["C", "2i", 0.3053, 0.1736, 0.1503], ["C", "2i", 0.3065, 0.3275, 0.2988], ["C", "2i", 0.3418, 0.3129, 0.1534], ["C", "2i", 0.364, 0.6859, 0.3669], ["C", "2i", 0.3971, 0.7252, 0.2153], ["H", "2i", 0.0568, 0.1048, 0.9674], ["H", "2i", 0.1155, 0.4027, 0.9168], ["H", "2i", 0.1248, 0.4262, 0.6334], ["H", "2i", 0.1827, 0.6524, 0.948], ["H", "2i", 0.1991, 0.0009, 0.3293], ["H", "2i", 0.2306, 0.8349, 0.685], ["H", "2i", 0.2712, 0.8174, 0.0282], ["H", "2i", 0.3238, 0.1296, 0.0546], ["H", "2i", 0.3165, 0.4213, 0.3366], ["H", "2i", 0.3871, 0.045, 0.8328], ["H", "2i", 0.3911, 0.3915, 0.0601], ["H", "2i", 0.4523, 0.0939, 0.5671], ["H", "2i", 0.4825, 0.6325, 0.421], ["H", "2i", 0.4597, 0.2967, 0.8443]], "relaxed_in": "r²SCAN+rVV10", "starting_structure": "a measured one from the Crystallography Open Database"}, "values": {"electron_mass_mₑ": 3.0, "electron_masses_by_direction_mₑ": {"along a": 1.1, "at 5° from [01−1]": 32, "at 8° from [1−1−1]": "over 50"}, "electron_density_of_states_mass_mₑ": 6.6, "effective_density_of_conduction_states_at_300_K_per_cm3": 4.3e+20, "distance_to_the_next_conduction_band_of_its_spin_eV": 0.01, "hole_mass_mₑ": "over 50", "hole_masses_by_direction_mₑ": {"at 5° from a": 34, "at 13° from [1−1−1]": "over 50", "at 3° from [01−1]": "over 50"}, "hole_density_of_states_mass_mₑ": 18, "effective_density_of_valence_states_at_300_K_per_cm3": 1.9e+21, "distance_to_the_next_valence_band_of_its_spin_eV": 0.0}, "ground_state": {"method": "r²SCAN+rVV10", "program": "dft", "energy_above_hull_meV_per_atom": 202, "magnetic_order": "antiferromagnetic"}, "notes_on_the_results": {"notes": ["Electrons: 1.06 mₑ along a, 32.1 at 5° from [01−1] and 64 at 8° from [1−1−1], with a harmonic mean of 3.02. Their density-of-states mass, with all bands and valleys, is 6.61 mₑ. At the edge's own wavevector, the next band of its spin lies 0.05 eV higher. Among the states within 0.1 eV of the edge, that vertical distance falls to about 0.01 eV.", "Holes: 34.4 mₑ at 5° from a, 130 at 13° from [1−1−1] and 460 at 3° from [01−1], with a harmonic mean of 77. Their density-of-states mass, with all bands and valleys, is 18.0 mₑ. At the edge's own wavevector, the next band of its spin lies 0.01 eV lower. Among the states within 0.1 eV of the edge, that vertical distance falls to zero.", "The gap of these bands, 0.71 eV, is well under HSE06's, 1.83, but HSE06 can overstate the gaps of such compounds, so either may be the nearer.", "The magnetic cell is twice as large as the crystal's primitive cell. That folds the bands, so the next band can be the same one, brought from another wavevector."], "on_the_method": {"known_error": "We have no test on magnets or on crystals of molecules or on bands as narrow as its electrons' and holes', whose masses depend strongly on the functional, and whose real carriers often hop as small polarons."}}, "run_times": {"this_property": ["r²SCAN+rVV10 single point with band energies, 6 runs (140 atoms, 40 k-points, spin-polarised): from 90 s (bands at 1 k-point) to 31 min (bands at 320 k-points) on 16 vCPUs (Intel Xeon), summing to 73 min.", "BoltzTraP2, band interpolation and Boltzmann transport (140 atoms, 16 bands, 446 irreducible k-points): 6 s on 4 vCPUs (AMD EPYC).", "Together these used 20 vCPU-hours."]}}